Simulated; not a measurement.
{"material": "amorphous Si₃₅N₃₃H₂₁C₁₁ at 2.278 g/cm³", "nominal_atomic_percent": {"C": 11.0, "H": 21.0, "N": 33.0, "Si": 35.0}, "how_its_cells_were_made": "Learned potentials (NEPs) cooled 6 melts of about 118 atoms (starting temperature 3700 to 4000 K) at 8 to 8.8 K/ps, at the stated density. Of several coolings of each, the amorphous one of lowest energy was annealed by the learned potential PET-MAD. The amorphous ones were 2 from NEP89 and 4 from the NEP fitted to PBEsol. VASP, in r²SCAN+rVV10 without spin, then relaxed each glass's atoms at 0 K. Springs hindered gas molecules from forming while it was hot. The density is an input. So fast a quench leaves far more dangling bonds than a real film has, and the composition may really crystallise or unmix.", "cells": 6, "density": {"method": "It's an input.", "g_per_cm3": 2.28}, "pressure": {"method": "The static pressure at that density, in r²SCAN+rVV10 by our DFT code.", "known_error": "It was within 1.5 GPa of VASP's in 19 films. It depends on the quench, and isn't a prediction of a deposited film's stress.", "gpa": -3.2}, "thermal_conductivity": {"method": "Calculated by the harmonic theory of Allen and Feldman, in r²SCAN+rVV10 without spin, by our plane-wave PAW DFT code. That relaxed each cell's atoms again at its volume, to 0.003 eV/Å, and found its force constants by perturbation theory, at 500 eV and the k-point (¼, ¼, ¼). They were interpolated to 4×4×4 wavevectors, with the long-ranged forces of the Born charges. Those forces are left out in cell 5, where the filled and empty levels at that k-point, which may be a defect's, lie within 0.5 eV, and the levels there are smeared by 0.05 eV. A mode's diffusivity sums its couplings to the others by the heat flux, and we gave that sum's delta function a Gaussian's standard deviation of 1.7 to 1.8 meV, which is four spacings of the lower half of the modes. The modes have Bose–Einstein statistics, and the structure is frozen at every temperature. Anharmonicity, the long free paths of sound waves, any electrons' heat and a film's interfaces are left out.", "known_error": "It failed its check, and can read far too low. For 17 films of silicon nitride, silicon and carbon at room temperature, it gave a median 0.7 of the measured value, and 0.4 to 1.0 for eight in ten. It told them apart no better than one constant does. Hydrogenated silicon came out at a third of the measured value, and a bulk diamond-like carbon at under a tenth. Three carbon films read 0.8 to 1.5 at room temperature, and 0.4 to 0.9 at 100 K.", "numerical_tests": "In tests on ten networks' cells, more k-points moved the value at 300 K by 1% or less, and the Born charges' forces by up to 3%. Twice the atoms raised silicon's by 11%. VASP's force constants, with our own sum, agreed within about 1% in one cell.", "cautions": ["Some of these results are doubtful; see the notes after them."], "at_300_k_w_per_m_k": 0.894, "its_standard_error_over_the_cells": 0.009, "by_cell_at_300_k_w_per_m_k": {"1": 0.882, "2": 0.862, "3": 0.895, "4": 0.888, "5": 0.917, "6": 0.919}, "thermal_diffusivity_at_300_k_mm2_per_s": 0.494, "by_temperature_w_per_m_k": {"100 K": 0.359, "150 K": 0.555, "200 K": 0.702, "250 K": 0.811, "300 K": 0.894, "400 K": 1.0, "500 K": 1.07, "600 K": 1.11}, "notes_on_the_results": {"cautions": ["In every cell, halving or doubling the Gaussian changes the value at 100 K by 10 to 14%."]}}, "minimum_thermal_conductivity": {"method": "Cahill and Pohl's formula, for comparison, with the speeds of sound from Voigt's averages of VASP's r²SCAN+rVV10 elastic constants. For those a learned potential proposed how the ions follow a strain.", "known_error": "For 17 films, the value at 300 K was a median 0.75 of the measured one, and 0.55 to 1.5 for eight in ten. It told them apart no better than one constant does.", "longitudinal_and_transverse_speeds_km_per_s": [8.23, 4.98], "at_300_k_w_per_m_k": 1.5, "at_high_temperature_w_per_m_k": 2.0}, "thermodynamics": {"method": "Our harmonic sums over the same r²SCAN+rVV10 modes of our DFT code, at constant volume.", "known_error": "They weren't checked against measurements. They leave out anharmonicity, expansion, the glass transition and the configurational entropy.", "heat_capacity_j_per_g_k": {"100 K": 0.199, "150 K": 0.366, "200 K": 0.526, "250 K": 0.67, "300 K": 0.794, "400 K": 0.984, "500 K": 1.11, "600 K": 1.2}, "vibrational_entropy_at_300_k_j_per_k_and_mole_of_atoms": 9.62, "zero_point_energy_mev_per_atom": 141.0}, "vibrations": {"method": "Our sums over the same harmonic r²SCAN+rVV10 modes and Allen–Feldman diffusivities of our DFT code, with the cells pooled. A participation ratio is 1 where all atoms share a mode's energy equally.", "known_error": "They weren't checked against measurements. In four cells of various glasses, VASP's wavenumbers agreed within about 5 cm⁻¹ (root mean square). So small a cell describes the lowest band poorly, and overstates a localised mode's participation ratio.", "columns": ["per cent of the modes", "their mean diffusivity in mm²/s", "per cent of the conductivity at 300 K", "their mean participation ratio at Γ", "per cent of the infrared intensity at Γ, by the Born charges of cells 1, 2, 3, 4 and 6"], "by_wavenumber_per_cm": {"0 to 200": [8.3, 0.984, 31.6, 0.34, 0.6], "200 to 400": [22.0, 0.577, 42.6, 0.41, 2.9], "400 to 600": [17.3, 0.374, 16.7, 0.36, 9.8], "600 to 800": [17.0, 0.17, 5.0, 0.25, 30.0], "800 to 1000": [19.0, 0.187, 3.7, 0.21, 43.5], "1000 to 1200": [7.2, 0.117, 0.6, 0.08, 7.8], "1200 to 1400": [1.7, 0.005, 0.0, 0.02, 1.1], "1400 to 1600": [0.6, 0.002, 0.0, 0.02, 0.5], "1800 to 2000": [0.1, 0.004, 0.0, 0.01, 0.5], "2000 to 2200": [1.0, 0.002, 0.0, 0.01, 1.2], "2200 to 2400": [1.3, 0.002, 0.0, 0.01, 0.9], "2800 to 3000": [0.8, 0.0, 0.0, 0.01, 0.2], "3000 to 3200": [2.2, 0.0, 0.0, 0.01, 0.1], "3200 to 3400": [0.2, 0.0, 0.0, 0.01, 0.2], "3400 to 3600": [1.2, 0.0, 0.0, 0.01, 0.8], "3600 to 3800": [0.1, 0.0, 0.0, 0.01, 0.0]}}, "dielectric_response": {"method": "Perturbation theory in r²SCAN+rVV10 by our DFT code, on a shifted 2×2×2 mesh, with the ions' part from the harmonic modes at Γ. One soft mode can dominate that part in a cell, so these are medians over cells 1, 2, 3, 4 and 6.", "known_error": "These weren't checked against measurements, and defect levels in a quenched cell's gap can inflate them. In 16 cells the electronic constant was a median 7% above that of a method in VASP, and the static one 11%.", "electronic_dielectric_constant": 4.14, "static_dielectric_constant": 7.12, "mean_born_charges_e": {"C": -1.65, "H": -0.1, "N": -2.38, "Si": 2.81}}, "run_times": ["r²SCAN+rVV10 relaxation, perturbation theory with a field and Allen–Feldman sums in our DFT code, 5 runs (116 to 119 atoms): 787 to 1,001 s each on 16 vCPUs (AMD EPYC).", "r²SCAN+rVV10 relaxation, perturbation theory and Allen–Feldman sums in our DFT code (118 atoms): 709 s on 16 vCPUs (AMD EPYC)."]}